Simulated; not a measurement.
{"formula": "LaCo5Ge3", "space_group": "Cmcm", "property": "orbital make-up of the electronic states", "method": {"name": "r²SCAN, with Löwdin's projections of the states", "program": "our DFT code", "known_error": "In our tests on 61 crystals, our DFT code and VASP agreed within 0.05 eV on a centre and 1 point on a share nine times in ten, but another choice of orbitals often changes a share by 10 to 60% of itself, and typically moves a centre by 0.1 eV, or by 0.3 for an early metal's d and 0.7 for a metal's p."}, "notes": ["Our DFT code projects the states on free atoms' orbitals, made orthogonal by Löwdin's method, and our own script averages over energy, so counts and shares are approximate.", "A shell's centre is the mean energy of the middle 80% of its filled states, over all its element's atoms, and its marks are the means around their 10% and 90% points. Its count includes its share of the bonds, so a formally empty shell has one too.", "Energies are from the Fermi level, and states are counted down to −12 eV, or −17 for La 5d, Ge 4s and Ge 4p. A shell may have gaps between its marks, so its centre is a mean and needn't be a level. Weight in a distant band can pull a mark far out, and the centre too.", "Densities of states are of both spins, and are converged to about 5%, except beside narrow peaks and in dips. Those at the Fermi level are averaged over about 0.1 eV, so beside a steep edge they take in its tail.", "The rest of the states lies in shells that aren't named, such as most elements' outer s, or in no orbital, as between the atoms. Most metals' empty p shells aren't projected on, so their neighbours' counts and shares take in part of that weight.", "The d shell of La is wide enough to take in part of the neighbours' states, so its weight in the filled states and at the Fermi level can be too high.", "The f shell of La is empty in the free atom, so its count is mixed in from other states, and its weight in the filled states and at the Fermi level depends much on the projection.", "The remaining notes are on the crystal's structure and ground state.", "r²SCAN puts the magnetic metals Cr, Fe and Co too low in energy beside many of their compounds, so one that has been made can seem unstable, most of all where that element is among its competing phases.", "r²SCAN can give a metal moments that are too large, or that the real one lacks, and can choose the wrong order."], "caution": "The crystal's structure or ground state is in some doubt; see the notes after the results.", "values": {"filled_shells": {"La 5d": {"electrons_per_atom": 2.2, "centre_eV": -2.69, "lower_mark_eV": -8.0, "upper_mark_eV": -0.5}, "La 4f": {"electrons_per_atom": 0.2, "centre_eV": -1.72, "lower_mark_eV": -5.1, "upper_mark_eV": -0.3}, "Co 3d": {"electrons_per_atom": 7.8, "centre_eV": -2.26, "lower_mark_eV": -4.2, "upper_mark_eV": -0.7}, "Ge 4s": {"electrons_per_atom": 1.4, "centre_eV": -9.4, "lower_mark_eV": -10.8, "upper_mark_eV": -5.3}, "Ge 4p": {"electrons_per_atom": 3.1, "centre_eV": -3.66, "lower_mark_eV": -5.9, "upper_mark_eV": -1.2}}, "states_at_the_fermi_level_per_eV_per_atom": 0.37, "mean_states_per_eV_per_atom_in_ranges_from_the_fermi_level": {"−1.5 to 0 eV": 1.06, "−0.3 to 0 eV": 0.55, "0 to 0.3 eV": 0.41, "0 to 1.5 eV": 0.71}, "shares_at_the_fermi_level_percent": {"Co 3d": 69, "Ge 4p": 13, "La 5d": 9, "Ge 4s": 2, "La 4f": 2, "the rest": 5}, "states_at_the_fermi_level_per_eV_per_atom_of_its_element": {"La 5d": 0.3, "La 4f": 0.05, "Co 3d": 0.46, "Ge 4s": 0.021, "Ge 4p": 0.14}}, "structure": {"cell": {"a": 3.973, "b": 12.238, "c": 11.196}, "sites": [["La", "4c", 0, 0.1875, 0.25], ["Co", "4a", 0, 0, 0], ["Co", "8f", 0, 0.1847, 0.559], ["Co", "8f", 0, 0.4577, 0.1457], ["Ge", "4c", 0, 0.9008, 0.25], ["Ge", "8f", 0, 0.371, 0.5432]], "relaxed_in": "r²SCAN", "starting_structure": "a calculated one from the Alexandria database"}, "ground_state": {"method": "r²SCAN", "program": "our DFT code", "energy_above_hull_meV_per_atom": 46, "magnetic_order": "antiferromagnetic", "kind_of_order_is_decided_in_this_method": false}, "notes_on_the_results": {"notes": ["Within 1.5 eV of the Fermi level the density of states, per eV and atom and averaged over about 0.1 eV, is highest (1.38) at −1.20 eV. Within 1.5 eV of the Fermi level it is lowest (0.37) at the Fermi level.", "The remaining notes are on the crystal's structure and ground state.", "The magnetic order is undecided, since the lowest states are too close to rank with confidence.", "In its magnetic order, a distortion strains the crystal by up to 0.9% and shifts atoms by up to 0.01 Å, which is averaged out in the structure that is given."]}, "run_times": {"this_property": ["Our DFT code, r²SCAN single point with density of states (36 atoms, 120 k-points, 594-point k-mesh for the density of states, spin-polarised): 13 min on 16 vCPUs (Intel Xeon)."]}}